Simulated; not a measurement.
{"step": "Ti(N(CH3)2)2(NH2)* → Ti(N(CH3)2)2(NH)* + H*", "face": "TiN(100)", "about": "Part of a network of reactions for the thermal atomic layer deposition of TiN on itself. The slab was cut from the crystal at rev-vdW-DF2's lattice (a = 4.230 Å), and is 6.4 Å thick, with its lowest 50% of atoms held and N and Ti outermost. In rev-vdW-DF2 it had the lowest surface energy of 6 endings with the film's own formula, of 6 low-index faces that aren't polar, each in its smallest cell. In rev-vdW-DF2's tests of this slab with Cl, CO and an adatom, a finer k-mesh than the energies' moved an energy of adsorption by up to 0.03 eV (1.4%), a wider cell (where the site was the same) by 0.010 eV (0.5%), and more held layers by 0.12 eV (6.2%), where the percentages are of those energies' mean size. Its low work function can bring the program's warning of density in the vacuum, but 7.5 Å more vacuum moved the energies of NH₃, NH₂ and Br by under 0.001 eV (0.1% of their binding). Vibrations are taken on a rigid slab, so by the reduced mass the stretch of a bond to one of its N, other than H's, can be a quarter or more too low.", "method": "Plane-wave PAW DFT in our DFT code. rev-vdW-DF2 made the structures and vibrations, from starts that learned potentials proposed, and r²SCAN+rVV10, optB88-vdW and RPBE are single points on those structures. optB88-vdW is close kin to rev-vdW-DF2, so their agreement shows little, and RPBE has no dispersion, so it binds large fragments too weakly. A star marks what is adsorbed. Each fragment is alone in its cell on a clean face, where a film that grows is crowded and rough. Energies are electronic, with no zero-point energy unless they say so. The slab is Ti48N48, with its lowest 48 atoms held, in a cell of 1.07 nm² by 25 Å, with a dipole correction. Its k-mesh is 2×2 shifted for structures and 3×3 for energies, which are extrapolated from a Gaussian smearing of 0.2 eV. Each energy had a search for lower electronic states. rev-vdW-DF2's also tested for a magnet, and the other methods have spin only where it found one. Wavenumbers are with the slab held still, so by the reduced mass the stretch of a bond to one of its atoms is too low, by up to about half where that atom is much the lighter. Reactants and products are each at their lowest found, and apart, from runs that aren't among those timed here. Atoms count as bonded within 1.22 times the sum of their covalent radii plus 0.1 Å, and hollows of different stacking aren't told apart.", "search": "The learned potential PET-MAD began 18 scans and 40 guesses with the bonds half made, and refined the lowest, which it also tried at 24 other places. Another learned potential climbed from 32 copies of the lowest tops. DFT tried 4 of the lowest paths, and a lower one may exist. Moves between sites and conformers are taken to be faster than the step. One calculator jumped between all these structures, which is the likely cause of any warning on its trajectory's energy.", "known_errors": ["Against 15 barriers of small molecules on Ru, Rh, Ir and NiAl, derived from measurements (three are those of functionals that match molecular beams, one of them RPBE), the mean absolute error was 0.41 eV (46% of the mean size) in rev-vdW-DF2, 0.50 (55%) in r²SCAN+rVV10, 0.35 (39%) in optB88-vdW and 0.16 (18%) in RPBE. On average rev-vdW-DF2 put the 7 from the gas 0.56 eV (77%) too low, the 5 splittings on the surface 0.29 eV (31%) too low and the 3 recombinations 0.28 eV (22%) too high. In rev-vdW-DF2, 29 differences between them of over 0.2 eV (0.87 on average) were 58% off, and 86% had the right sign. So rev-vdW-DF2 missed our pass mark (0.2 eV and 25%, with differences under 50% off and 85% right in sign). RPBE met it. Trends between faces are barely tested. No measured case had a halogen, a precursor or a large ligand, or was on Mo or a silicide.", "In all 26 whole reactions that were checked against tabulated enthalpies (of metal halides, carbonyls and RuO₄), all four methods put the way from the gaseous precursor to the film too far uphill, by a mean 1.6 to 1.9 eV a molecule (47% to 57% of the mean size). Their spread doesn't show this error, and how it's shared among the steps is unknown.", "A random 162 steps were searched again on PET-MAD alone, about three times as hard and from another seed. In rev-vdW-DF2 its top was over 0.1 eV lower (about 14% of a typical barrier) in 24, and that much higher in 11. Only 10 of the lower ones were converged saddles that lead to the products, and those were at most 0.5 eV lower.", "As a test of the program alone, VASP made r²SCAN+rVV10 single points on the same structures for 1099 steps of smaller fragments without spin. Its barriers differed from our DFT code's by a mean 0.004 eV (0.6% of their mean size), and by at most 0.03."], "outcome": "The top is a saddle that was converged on DFT's forces, with a negative curvature along its mode. DFT relaxations from its two sides gave the structures before and after it. Those could stop at 0.05 eV/Å, so either may be a shelf and no true minimum.", "top_above_the_reactants_eV": {"rev-vdW-DF2": 0.9, "r²SCAN+rVV10": 0.95, "optB88-vdW": 0.97, "RPBE": 0.72, "range": "0.25 eV, 28% of their mean size (0.07 eV without RPBE)"}, "reaction_energy_eV": {"rev-vdW-DF2": 0.27, "r²SCAN+rVV10": 0.09, "optB88-vdW": 0.17, "RPBE": 0.18, "range": "0.18 eV, 101% of their mean size (0.18 eV without RPBE)", "signs": "agree"}, "rates": {"about": "By transition-state theory, at kT/h over the highest in free energy of the top and the two sides, with no tunnelling, diffusion or count of equivalent paths. Where two fragments meet, a constant is per site, and is to be multiplied by both coverages. The adsorbate's atoms vibrate harmonically on a rigid slab, with imaginary modes and those under 50 cm⁻¹ raised to that, which understates the entropy of what is loosely bound.", "°C": [200, 300, 400], "forward": {"rev-vdW-DF2_zero_point_change_to_the_top_eV": -0.13, "rev-vdW-DF2_prefactor_over_the_top_at_300_°C_per_s": "6.7e+12", "log10_rate_constant_per_s": {"rev-vdW-DF2": [4.6, 6.1, 7.1], "r²SCAN+rVV10": [4.1, 5.6, 6.7], "optB88-vdW": [3.9, 5.5, 6.6], "RPBE": [6.5, 7.6, 8.4], "range": [2.6, 2.1, 1.8], "range_without_RPBE": [0.7, 0.6, 0.5]}}, "backward": {"rev-vdW-DF2_zero_point_change_to_the_top_eV": 0.03, "rev-vdW-DF2_prefactor_over_the_top_at_300_°C_per_s": "1.1e+13", "log10_rate_constant_per_s": {"rev-vdW-DF2": [6.0, 7.2, 8.1], "r²SCAN+rVV10": [3.5, 5.2, 6.4], "optB88-vdW": [4.2, 5.8, 6.8], "RPBE": [6.9, 8.0, 8.7], "range": [3.4, 2.8, 2.3], "range_without_RPBE": [2.5, 2.0, 1.7]}}}, "in_rev-vdW-DF2": {"apart": {"Ti(N(CH3)2)2(NH2)*": "Ti to 1 N and 4 Ti; N to 1 Ti (×3)", "Ti(N(CH3)2)2(NH)*": "Ti to 1 N and 4 Ti; N to 1 Ti (×3)", "H*": "H to 1 Ti"}, "along_the_path": {"before": {"eV_against_the_top_on_the_structures_mesh": -0.77, "parting_N20–H21_Å": 1.02, "bonded": "Ti to 1 N and 4 Ti; N to 1 Ti (×2)"}, "top": {"eV_against_the_top_on_the_structures_mesh": 0.0, "parting_N20–H21_Å": 1.37, "bonded": "Ti to 1 N and 4 Ti; N to 1 Ti (×2); H to 1 N and 1 Ti"}, "after": {"eV_against_the_top_on_the_structures_mesh": -0.26, "parting_N20–H21_Å": 2.0, "bonded": "Ti to 1 N and 4 Ti; N to 1 Ti (×2); H to 1 N"}}, "at_the_top": {"bonds_to_the_slab_Å": {"Ti1–N(s)": [1.97], "Ti1–Ti(s)": [2.93, 2.93, 3.19, 3.25], "N15–Ti(s)": [2.31], "N20–Ti(s)": [2.2], "H21–N(s)": [1.27], "H21–Ti(s)": [2.09]}, "own_bonds_Å": {"Ti1–N6": 1.95, "C2–N6": 1.45, "N6–C7": 1.45, "Ti1–N15": 2.05, "C11–N15": 1.47, "N15–C16": 1.47, "Ti1–N20": 1.88}, "bader_charge_e": 0.11, "bader_charges_e": {"Ti1": 1.83, "C2": 0.34, "N6": -1.15, "C7": 0.34, "C11": 0.32, "N15": -1.17, "C16": 0.3, "N20": -1.35}, "work_function_eV": {"clean": 3.17, "with_it": 2.82}, "d_band_centre_of_the_bonded_atoms_when_clean_eV": 0.79, "largest_move_of_a_slab_atom_Å": 0.16, "wavenumbers_cm-1": "1376i 46 59 86 100 113 120 137 158 185 201 224 240 259 265 273 280 303 322 355 397 437 504 508 549 605 704 909 939 1027 1039 1056 1061 1102 1106 1109 1112 1137 1208 1225 1372 1375 1378 1397 1400 1405 1416 1429 1430 1433 1441 1449 1455 2823 2825 2831 2841 2872 2883 2886 2890 2913 3012 3013 3022 3386", "structure_Å": "Ti1 0.00 0.00 2.04; C2 2.14 1.17 3.86; H3 2.97 1.76 3.43; H4 2.01 1.49 4.91; H5 2.43 0.11 3.86; N6 0.91 1.35 3.10; C7 0.49 2.74 3.11; H8 -0.43 2.89 2.52; H9 1.27 3.40 2.66; H10 0.29 3.10 4.14; C11 -2.78 0.86 2.90; H12 -2.46 1.84 2.52; H13 -3.87 0.75 2.68; H14 -2.68 0.85 4.00; N15 -2.02 -0.23 2.28; C16 -2.46 -1.50 2.88; H17 -1.87 -2.33 2.48; H18 -2.36 -1.48 3.98; H19 -3.53 -1.68 2.65; N20 0.95 -1.62 2.03; H21 2.02 -1.55 1.18; H22 0.99 -2.39 2.71; Ti(s) -2.07 -0.21 -0.02; Ti(s) -0.35 2.37 -0.16; Ti(s) 2.22 0.71 -0.14; Ti(s) 0.41 -1.99 -0.07; N(s) 0.08 0.21 0.08; N(s) 2.61 -1.45 0.06"}}, "run_times": ["a search for a fragment's poses with the learned potential PET-MAD (118 atoms): 749 s on 16 vCPUs (AMD EPYC).", "a search for a step's saddles with the learned potential PET-MAD (118 atoms): 647 s on 16 vCPUs (AMD EPYC).", "rev-vdW-DF2 search for a saddle and its ends in our DFT code, with the learned potential PET-MAD choosing the steps, 2 runs (118 atoms): 458 to 1,103 s each on 16 vCPUs (AMD EPYC, Intel Xeon).", "rev-vdW-DF2 relaxation of a slab in our DFT code (96 atoms): 72 s on 16 vCPUs (Intel Xeon).", "rev-vdW-DF2 single point on a slab in our DFT code, with a search for lower electronic states, 3 runs (96 to 118 atoms): 53 to 388 s each on 16 vCPUs (AMD EPYC, Intel Xeon).", "r²SCAN+rVV10 single point on a slab in our DFT code, with a search for lower electronic states, 2 runs (96 to 118 atoms): 141 to 285 s each on 16 vCPUs (AMD EPYC, Intel Xeon).", "optB88-vdW single point on a slab in our DFT code, with a search for lower electronic states, 2 runs (96 to 118 atoms): 53 to 182 s each on 16 vCPUs (AMD EPYC, Intel Xeon).", "RPBE single point on a slab in our DFT code, with a search for lower electronic states, 2 runs (96 to 118 atoms): 49 to 125 s each on 16 vCPUs (AMD EPYC, Intel Xeon).", "searches for saddles and their ends with a learned potential, and not DFT (118 atoms): 9 s on one shared H100.", "rev-vdW-DF2 force constants of an adsorbate by finite differences in our DFT code, 4 runs (118 atoms): 497 to 777 s each on 16 vCPUs (AMD EPYC, Intel Xeon)."]}